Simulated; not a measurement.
{"fragment": "SiF2I", "formula": "SiF2I", "face": "tetragonal MoSi₂(112)", "about": "Part of a network of reactions for the thermal atomic layer deposition of MoSi2 on itself. The slab was cut from the crystal at rev-vdW-DF2's lattice (a = 3.215, c = 7.867 Å), and is 8.3 Å thick, with its lowest 57% of atoms held and Si outermost. In rev-vdW-DF2 it had the lowest surface energy of 19 endings of 9 low-index faces that aren't polar, each in its smallest cell, at chemical potentials midway between those of the film's equilibria with its two neighbouring solids. In rev-vdW-DF2's tests of this slab with Cl, CO and an adatom, a finer k-mesh than the energies' moved an energy of adsorption by up to 0.02 eV (1.8%), a wider cell (where the site was the same) by 0.03 eV (2.3%), and more held layers by 0.09 eV (7.4%), where the percentages are of those energies' mean size. Its outer atoms shift off their symmetric places, in patterns that lie within 0.02 eV a cell of one another. The film is taken to be this form of the crystal, though it may grow in another, or be amorphous.", "method": "Plane-wave PAW DFT. rev-vdW-DF2 made the structures and vibrations, from starts that learned potentials proposed, and r²SCAN+rVV10, optB88-vdW and RPBE are single points on those structures. optB88-vdW is close kin to rev-vdW-DF2, so their agreement shows little, and RPBE has no dispersion, so it binds large fragments too weakly. A star marks what is adsorbed. Each fragment is alone in its cell on a clean face, where a film that grows is crowded and rough. Energies are electronic, with no zero-point energy unless they say so. The slab is Mo24Si60, with its lowest 48 atoms held, in a cell of 1.24 nm² by 25 Å, with a dipole correction. Its k-mesh is 2×2 shifted for structures and 3×3 for energies, which are extrapolated from a Gaussian smearing of 0.2 eV. Each energy had a search for lower electronic states. rev-vdW-DF2's also tested for a magnet, and the other methods have spin only where it found one. Free molecules and solids were relaxed in rev-vdW-DF2 too, in cells and meshes of their own, and each method has one cutoff for them and the slab. Atoms count as bonded within 1.22 times the sum of their covalent radii plus 0.1 Å, and hollows of different stacking aren't told apart. Wavenumbers are with the slab held still, so by the reduced mass the stretch of a bond to one of its atoms is too low, by up to about half where that atom is much the lighter.", "search": "The learned potential PET-MAD relaxed 112 starts, which were made by docking it at random sites. It then tried 64 changes to the lowest. Another learned potential relaxed 144 more starts. DFT relaxed 5 of the proposed structures.", "known_errors": ["Against 9 binding energies of H, O and small molecules on Ru, Rh and Ir, derived from measurements, the mean absolute error was 0.33 eV (29% of the mean size) in rev-vdW-DF2, 0.49 (43%) in r²SCAN+rVV10, 0.33 (29%) in optB88-vdW and 0.29 (25%) in RPBE. In rev-vdW-DF2, all of them were too strong. RPBE's error is mostly that of NH₃ and two alkanes, which it binds too weakly or not at all. In rev-vdW-DF2, 7 differences between them of over 0.2 eV (0.61 on average) were 25% off, and 100% had the right sign. So rev-vdW-DF2 missed our pass mark (0.2 eV and 25%, with differences under 50% off and 85% right in sign). Trends between faces are barely tested. No measured case had a halogen, a precursor or a large ligand, or was on Mo or a compound.", "A random 75 early fragments were searched again, about three times as hard and from another seed. In rev-vdW-DF2 that found a state over 0.1 eV lower (3% of a mean formation energy) in 6 of them, by at most 0.8 eV. The larger ones among them had had about 50 to 65 starts on PET-MAD, where later ones have 112."], "first_starts_that_became_something_else_on_PET-MAD": {"SiF2* + I*": 15, "SiFI* + F*": 4, "SiF* + F* + I*": 2, "2 F* + I* + Si*": 1}, "formation_energy_eV": {"reaction": "2 HF(g) + SiH4(g) + HI(g) → SiF2I* + 3.5 H2(g)", "rev-vdW-DF2": -4.18, "r²SCAN+rVV10": -4.43, "optB88-vdW": -4.36, "RPBE": -3.33, "range": "1.10 eV, 27% of their mean size (0.25 eV without RPBE)", "signs": "agree"}, "in_rev-vdW-DF2": {"bonded": "Si to 1 Si", "bonds_to_the_slab_Å": {"Si2–Si(s)": [2.34]}, "own_bonds_Å": {"F1–Si2": 1.6, "Si2–F3": 1.61, "Si2–I4": 2.48}, "bader_charge_e": -0.28, "bader_charges_e": {"F1": -0.85, "Si2": 1.91, "F3": -0.85, "I4": -0.49}, "work_function_eV": {"clean": 4.58, "with_it": 5.04}, "largest_move_of_a_slab_atom_Å": 0.11, "wavenumbers_cm-1": "10 22 25 55 138 149 178 190 337 412 811 874", "poses_and_their_eV_above_it_on_the_structures_mesh": [["Si to 1 Si", 0.0], ["Si to 1 Si", 0.02], ["Si to 1 Mo and 2 Si; I to 1 Si", 0.11]], "structure_Å": "F1 0.00 0.00 3.17; Si2 0.79 1.18 2.43; F3 2.26 1.18 3.08; I4 -0.28 3.32 3.08; Si(s) 0.90 0.98 0.10"}, "doubts": ["Some of these results are doubtful; see the notes after them."], "notes_on_the_results": {"doubts": ["In DFT 1 of its 5 starts didn't stay whole, and the lowest of those became SiF2* + I*, so this minimum may be a high and short-lived one, whose energy is no guide to how strongly the face binds it."]}, "run_times": ["a search for a fragment's poses with the learned potential PET-MAD (88 atoms): 473 s on 16 vCPUs (Intel Xeon).", "relaxations with a learned potential, and not DFT (88 atoms): 15 s on one shared H100.", "rev-vdW-DF2 relaxation of a slab, 6 runs (84 to 88 atoms): 23 to 129 s each on 16 vCPUs (AMD EPYC).", "rev-vdW-DF2 single point on a slab, with a search for lower electronic states, 3 runs (84 to 88 atoms): 16 to 278 s each on 16 vCPUs (AMD EPYC, Intel Xeon).", "r²SCAN+rVV10 single point on a slab, with a search for lower electronic states, 2 runs (84 to 88 atoms): 92 to 226 s each on 16 vCPUs (AMD EPYC, Intel Xeon).", "optB88-vdW single point on a slab, with a search for lower electronic states, 2 runs (84 to 88 atoms): 29 to 36 s each on 16 vCPUs (AMD EPYC).", "RPBE single point on a slab, with a search for lower electronic states, 2 runs (84 to 88 atoms): 29 to 41 s each on 16 vCPUs (AMD EPYC).", "rev-vdW-DF2 force constants of an adsorbate by finite differences in the DFT code (88 atoms): 260 s on 16 vCPUs (AMD EPYC)."]}